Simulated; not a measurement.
{"formula": "ZnGaON", "space_group": "Pmc2_1", "property": "band gap under pressure", "method": {"name": "r²SCAN, from cells of slightly less and more volume with the shape and atoms relaxed, at 0 K", "program": "dft", "known_error": "In our tests of r²SCAN on nine mostly stiff crystals without moments, the gap's dE/d ln V was on average 1.0 eV from the measured one and its dE/dP 7 meV per GPa, though a soft crystal's error per GPa can be many times that."}, "notes": ["The remaining notes are on the crystal's structure and ground state.", "The gap of an oxide of Zn, Cd, In or tetravalent Sn in r²SCAN is often half the real one."], "values": {"gap_slope_with_pressure_meV_per_GPa": 22.7, "gap_slope_with_log_volume_eV": -3.81, "least_direct_gap_slope_with_log_volume_eV": -3.81, "hydrostatic_bulk_modulus_GPa": 168}, "structure": {"cell": {"a": 3.203, "b": 5.593, "c": 5.199}, "sites": [["Zn", "2a", 0, 0.1532, 0], ["Ga", "2b", 0.5, 0.329, 0.4868], ["O", "2b", 0.5, 0.3481, 0.8582], ["N", "2a", 0, 0.1821, 0.3791]], "relaxed_in": "r²SCAN", "starting_structure": "a calculated one from the Open Quantum Materials Database"}, "ground_state": {"method": "r²SCAN", "program": "dft", "energy_above_hull_meV_per_atom": 42, "band_gap_eV": 1.67, "magnetic_order": "none"}, "notes_on_the_results": {"notes": ["With 2% less and more volume (steps of 0.02 in ln V), and the shape and atoms relaxed, the pressure changes by +3.50 and −3.21 GPa, which is a bulk modulus of 168 GPa. Each 1% of volume changes a by 0.31%, b by 0.36% and c by 0.33%.", "The r²SCAN gap changes by +76 meV when squeezed and by −76 meV when stretched, so dE/d ln V is −3.81 eV and dE/dP is 22.7 meV per GPa.", "The gap stays direct, so the least direct gap has nearly the same slope.", "The remaining notes are on the crystal's structure and ground state.", "The crystal lies 42 meV per atom above another structure of this formula, one from our own calculations in space group P3m1."]}, "run_times": {"this_property": ["r²SCAN relaxation in a fixed cell, 6 runs (8 atoms, 400 k-points): from 9 s (1 step) to 17 s (5 steps) on 16 vCPUs (AMD EPYC), summing to 78 s.", "r²SCAN single point with band energies, 3 runs (8 atoms, 90 k-points): from 9 s (bands at 48 k-points) to 11 s (bands at 68 k-points) on 4 vCPUs (AMD EPYC), summing to 30 s.", "Together these used 23 vCPU-minutes."]}}